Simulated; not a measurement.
{"formula": "Au4SnP10", "space_group": "R3m", "property": "lattice thermal conductivity", "of": {"temperature_K": 300}, "method": {"name": "the phonons' Boltzmann equation by relaxation times, with three-phonon and isotope scattering but none by electrons, and wave-like tunnelling between branches, on forces from r²SCAN", "program": "The DFT code and phono3py 4.13, with our own scripts for the force constants", "known_error": "In our tests near 300 K, some in PBEsol, crystals that were too anharmonic for this method or had imaginary modes came out at 0.3 to 4 times the measured value."}, "notes": ["The crystal is taken as perfectly ordered, and any mixing of its elements on one kind of site, as in a solid solution, would usually lower the conductivity, and greatly if their masses differ widely.", "In r²SCAN the crystal has no gap, or one of under 0.1 eV. Heat that electrons carry, which is most of a good metal's, is left out, and so is their scattering of phonons. In our test, InAs, InSb and black phosphorus, whose calculated gaps are under 0.1 eV, came within 13% of their measured conductivities. Cu, TiC and θ-TaN came within 15% of the lattice's part in published calculations that have that scattering, but W was 4 times as high. Al was about 2 to 3.5 times as high as published even without it. TiN, HfN, TaC and NbC, which were checked for their high values, were 4 to 9 times as high as published lattice parts.", "An element's sites are numbered in the order in which the structure lists them.", "The supercells' electrons are smeared by 0.2 eV, which weakens any anomaly that comes from the Fermi surface.", "Wavevectors q are in the reciprocal axes of the conventional cell.", "The values leave out spin–orbit coupling."], "caution": "Some of these results are doubtful; see the notes after them.", "structure": {"cell": {"a": 7.433, "c": 18.408}, "sites": [["Au", "3a", 0, 0, 0], ["Au", "9b", 0.143, 0.857, 0.4637], ["Sn", "3a", 0, 0, 0.58], ["P", "3a", 0, 0, 0.1301], ["P", "9b", 0.1575, 0.8425, 0.3315], ["P", "9b", 0.1734, 0.8266, 0.8351], ["P", "9b", 0.1739, 0.8261, 0.9541]], "relaxed_in": "r²SCAN", "starting_structure": "a calculated one, made by putting other elements into a structure from the Materials Project or the Crystallography Open Database and relaxing it with the learned potential PET-OMat"}, "values": {"conductivity_W_per_m_K": null}, "ground_state": {"method": "r²SCAN", "program": "dft", "energy_above_hull_meV_per_atom": 1, "magnetic_order": "none"}, "notes_on_the_results": {"notes": ["The conductivity isn't settled, since the fitted force constants give imaginary phonons, among them one of 6i cm⁻¹ at q = (1/3, 1/3, 0) (in the Brillouin zone of R3m), moving the atoms mostly perpendicular to c, with 88% of its kinetic energy on Au (88% on Au2), which may be the fit's error or a real instability.", "With the imaginary modes simply left out, phono3py gives 0.46 W/(m K) at 300 K, as a mean over directions, with principal values from 0.41 to 0.58. That is by relaxation times and tunnelling, and without four-phonon scattering. It may be far off, and counts as no value. In our test in DFT, five real crystals with modes of up to 110i cm⁻¹ came out at 0.3 to 1.9 times their measured conductivities.", "A separate calculation of its harmonic spectrum, by frozen waves, found no imaginary mode at its own wavevectors."]}, "run_times": {"this_property": ["Drawing of randomly displaced supercells: 2 s on 4 vCPUs (Intel Xeon).", "r²SCAN single point, 96 runs: from 13 s (45 atoms, 24 k-points) to 84 s (75 atoms, 36 k-points) on 16 vCPUs (AMD EPYC), summing to 56 min.", "phono3py, harmonic phonons, after a fit of force constants to given forces (15 atoms, 441 q-points): 49 s on 16 vCPUs (AMD EPYC).", "phono3py, phonon Boltzmann transport by relaxation times with three-phonon scattering, after a fit of force constants to given forces (15 atoms, 441 q-points): 2.6 min on 16 vCPUs (AMD EPYC).", "Together these used 16 vCPU-hours."]}}